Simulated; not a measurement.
{"formula": "RbC6HO4Cl2·2H2O", "space_group": "P2_1/c", "property": "Bader charges", "method": {"name": "r²SCAN+rVV10, with Bader's analysis of the density", "program": "our DFT code", "known_error": "In our tests on over 100 crystals, our DFT code's and VASP's mean charges of an element differed by 0.01 e in the median, and by about 0.3 e at most, in perchlorates, where our DFT code's match a calculation with all the electrons."}, "notes": ["Sites are numbered by element in the order of the structure's list, and are given only where an element's atoms differ by 0.05 e or more.", "A Bader charge is not an oxidation state: in a salt it's usually smaller, and in an alloy it also counts how the atoms share the space.", "Our own script averages the atoms' charges, and gives any maximum of the density on a bond between two like atoms of a non-metal or metalloid to those atoms.", "The remaining notes are on the crystal's structure and ground state.", "The gap in r²SCAN+rVV10 is typically 20 to 30% too narrow, by our tests."], "caution": "The crystal's structure or ground state is in some doubt; see the notes after the results.", "values": {"mean_charges_e": {"Rb": 0.9, "H": 0.64, "C": 0.62, "O": -1.22, "Cl": -0.24}, "charges_of_unlike_sites_e": {"H1": 0.63, "H2": 0.6, "H3": 0.65, "H4": 0.64, "H5": 0.68, "C1": 0.99, "C2": 0.09, "C3": 0.02, "C4": 0.96, "C5": 0.72, "C6": 0.94, "O1": -1.23, "O2": -1.21, "O3": -1.2, "O4": -1.26, "O5": -1.23, "O6": -1.21}, "mean_basin_volumes_Å3": {"Rb": 26.6, "H": 1.8, "C": 7.2, "O": 17.3, "Cl": 26.0}}, "structure": {"cell": {"a": 9.117, "b": 6.693, "c": 17.188, "beta": 116.3}, "sites": [["Rb", "4e", 0.174, 0.04, 0.1434], ["H", "4e", 0.0608, 0.1271, 0.4418], ["H", "4e", 0.091, 0.6439, 0.0407], ["H", "4e", 0.2275, 0.5119, 0.1757], ["H", "4e", 0.3704, 0.0553, 0.7693], ["H", "4e", 0.5474, 0.5905, 0.8243], ["C", "4e", 0.2906, 0.6851, 0.4738], ["C", "4e", 0.2933, 0.7434, 0.8962], ["C", "4e", 0.4053, 0.2416, 0.9492], ["C", "4e", 0.4045, 0.1848, 0.5257], ["C", "4e", 0.4344, 0.6824, 0.8935], ["C", "4e", 0.4547, 0.6701, 0.5561], ["O", "4e", 0.0586, 0.6281, 0.0868], ["O", "4e", 0.1649, 0.6336, 0.4787], ["O", "4e", 0.2817, 0.1218, 0.5321], ["O", "4e", 0.3233, 0.0729, 0.7065], ["O", "4e", 0.4336, 0.6182, 0.8219], ["O", "4e", 0.4528, 0.595, 0.6219], ["Cl", "4e", 0.1115, 0.7374, 0.8026], ["Cl", "4e", 0.2217, 0.2381, 0.8568]], "relaxed_in": "r²SCAN+rVV10", "starting_structure": "a measured one from the Crystallography Open Database"}, "ground_state": {"method": "r²SCAN+rVV10", "program": "our DFT code", "energy_above_hull_meV_per_atom": 229, "magnetic_order": "none"}, "notes_on_the_results": {"notes": ["The remaining notes are on the crystal's structure and ground state.", "Its volume ends 6% smaller than in the measured structure from which it began."]}, "run_times": {"this_property": ["Our DFT code, r²SCAN+rVV10 single point with Bader charges (80 atoms, 50 k-points): 67 s on 16 vCPUs (AMD EPYC)."]}}